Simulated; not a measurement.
{"formula": "YAgSnS3", "space_group": "Pnma", "property": "effective masses", "method": {"name": "r²SCAN without spin–orbit coupling or phonons, as the bare bands' conductivity masses, averaged over each edge's carriers at 300 K", "program": "The DFT code and BoltzTraP2 26.3.1", "known_error": "In our tests against HSE06 with spin–orbit coupling, r²SCAN's mean masses were 8% off for the electrons of 12 semiconductors and 13% off for the holes of nine, which were mostly too light."}, "notes": ["A carrier's mass is the harmonic mean over directions.", "The distance to the next band is the least at one k-point, among the states within 0.1 eV of the edge.", "Coordinates of k are in the reciprocal axes of the conventional cell.", "The remaining notes are on the crystal's structure and ground state.", "r²SCAN puts Cu's and Ag's filled d levels too high, so such a compound's gap is typically 0.6 to 1.1 eV too narrow, and can close."], "structure": {"cell": {"a": 11.89, "b": 3.917, "c": 12.426}, "sites": [["Ag", "4c", 0.1962, 0.25, 0.1043], ["Y", "4c", 0.4881, 0.25, 0.8498], ["Sn", "4c", 0.3314, 0.25, 0.4135], ["S", "4c", 0.0153, 0.25, 0.1938], ["S", "4c", 0.252, 0.25, 0.7967], ["S", "4c", 0.3926, 0.25, 0.05]], "relaxed_in": "r²SCAN", "starting_structure": "a calculated one from the Open Quantum Materials Database"}, "values": {"electron_mass_mₑ": 0.76, "electron_masses_by_direction_mₑ": {"along b": 0.43, "along c": 1.2, "along a": 1.3}, "electron_density_of_states_mass_mₑ": 1.0, "effective_density_of_conduction_states_at_300_K_per_cm3": 2.7e+19, "conduction_bottom_at": "Γ", "distance_to_the_next_conduction_band_eV": 0.1, "hole_mass_mₑ": 1.1, "hole_masses_by_direction_mₑ": {"along b": 0.89, "along c": 0.9, "along a": 2.5}, "hole_density_of_states_mass_mₑ": 1.6, "effective_density_of_valence_states_at_300_K_per_cm3": 5.1e+19, "valence_top_at": "near k = (0.22, 0, 0)", "distance_to_the_next_valence_band_eV": 0.0}, "ground_state": {"method": "r²SCAN", "program": "dft", "energy_above_hull_meV_per_atom": 49, "magnetic_order": "none"}, "run_times": {"this_property": ["r²SCAN single point with band energies, 6 runs (24 atoms, 20 k-points): from 12 s (bands at 28 k-points) to 49 s (bands at 320 k-points) on 16 vCPUs (AMD EPYC), summing to 3.8 min.", "r²SCAN single point with band energies (24 atoms, 20 k-points, bands at 1 k-point): 13 s on 4 vCPUs (AMD EPYC).", "BoltzTraP2, band interpolation and Boltzmann transport (24 atoms, 8 bands, 515 irreducible k-points): 9 s on 4 vCPUs (Intel Xeon).", "Together these used 63 vCPU-minutes."]}}